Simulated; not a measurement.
{"material": "HfO2 with Al on 6.25% of the cation sites and compensating vacancies on 1.56% of the O sites, as a (111) film at 0% biaxial strain", "series": ["Fluorite oxides with 2 Al on cation sites and 1 anion vacancy, in a cell of 32 formula units, as a (111) film at 0% strain: the host changes", "HfO2 with 2 X on cation sites and 1 anion vacancy, in a cell of 32 formula units, as a (111) film at 0% strain: the element X changes", "HfO2 with 2n Al on cation sites and n anion vacancies, in a cell of 32 formula units, as a (111) film at 0% strain: the number n changes", "HfO2 with 2 Al on cation sites and 1 anion vacancy, in a cell of 32 formula units, as a (111) film: the strain changes"], "method": "Plane-wave PAW DFT in our DFT code, with static nuclei, in a neutral periodic cell of 32 formula units, Hf30Al2O63. Structures were searched with the learned potential PET-MAD, which also proposed the steps, and relaxed on r²SCAN+rVV10's forces at the k-point (¼, ¼, ¼). Values in r²SCAN, PBEsol and LDA are each relaxed again in that functional, on its own lattice, and HSE06's are single points on the r²SCAN+rVV10 structures. Energies, gaps and charges are taken on four k-points that include Γ, after a search for lower electronic states, which also tries spin in the main method, and in the others if the gap is narrow. A gap is between the last filled and the first empty level there, a defect's included. The smooth cutoff is centred at 570 eV, or 510 eV in HSE06. The film is a bulk cell with no surfaces, whose plane is held at this strain from the same composition's stress-free polar phase (positive is tensile). It can stretch and shear out of that plane. The polar phase's long axis is a, its polar and spacer layers alternate along b, and its polar axis is c. Space groups are those of the pure oxides. Each phase was tested for a plateau by relaxing its atoms further, towards 0.001 eV/Å, and then its cell if they moved, and any fall of over 0.5 meV per formula unit was kept. The cations are in one fixed quasi-random arrangement. Coordinations are Hoppe's effective ones, with their weighted bond lengths. PET-MAD tried each compensating vacancy or guest anion on each site in turn, separately in each stress-free phase. The search for the tetragonal phase leans against forms in which Hf and Zr lose their eighth bond, and of two searches for a sevenfold phase, one that keeps it whole is preferred to one that half collapses. Each rival phase is clamped to the same plane, in the lowest of the orientations that fit it best. The polar phase has the film's named orientation, and is listed again in its own lowest one, which is the fair match for its rivals. Lattices are in the first one's axes. The orientations that are tried follow the pure phase's shape and symmetry, so with dopants or vacancies an untried one can lie lower. The other methods keep the main one's orientations, which needn't be their lowest, as the functionals differ in how far they favour a denser one. A phase that wasn't found may last in an orientation that fits less well. Two cells' levels are lined up by the mean electrostatic potential at their O atoms. There is no vibrational, surface or interface energy.", "known_errors": ["The checks against measurements give mean differences, for r²SCAN+rVV10 unless another method is named. Our marks were set beforehand. A value's is in brackets, and changes between compositions or stresses have to be within 50% of their size, with 80% going the right way.", "The polar phase's lattice constants, against measured ones of HfO2 with Ce, Y or Zr and of ZrO2: 0.6% off on 16 values (mark 1%). This met our marks.", "The HSE06 gap, against a film of Hf0.5Zr0.5O2: 6% too high on 1 value (mark 10%). This met our marks.", "The tetragonal phase's energy over the monoclinic's at 0 K, against the heats of that change in hot HfO2 and ZrO2: 28% too high on 2 values (mark 30%); the change is 98% off. This missed our marks.", "Whether the dopants with which one lab found a high remanent polarisation (Y, La, Sr, Ba, Nd, Sm and Er) favour polar over monoclinic HfO2, at 6.25%, more than those with a low one (Al, Ga, In, Mg, Co and Ni): 42 of 42 pairs go the right way. This met our marks. The order within either group wasn't tested.", "Which way HfO2's phases move with more Y, Sr, Ba, Mg or Ce, against experiment: 5 of 6 go the right way. This met our marks. The wrong one is Mg's.", "Other dopants weren't checked, nor the effects of vacancies or strain.", "VASP's r²SCAN+rVV10 differs by 6% on 23 energies (of 36 meV per formula unit on average).", "In undoped crystals, on 33 energies (of 47 meV per formula unit on average), the differences from the RPA are 6% for r²SCAN+rVV10, 33% for r²SCAN, 13% for PBEsol, 35% for LDA and 50% for HSE06.", "A doped cell's stress-free phases are searched twice, the second time harder. So a lower form may remain.", "Another quasi-random arrangement of the dopants changed 84 energies between phases by 24% on average, and 28 meV per formula unit at most."], "doubts": ["Some of these results are doubtful; see the notes after them."], "energy_over_the_polar_phase_meV_per_formula_unit": {"monoclinic (P2₁/c)": {"r²SCAN+rVV10": 19.3, "r²SCAN": -0.9, "PBEsol": 12.4, "LDA": 29.9, "HSE06": -14.8, "methods_agree_on_the_sign": "no"}, "antipolar orthorhombic (Pbca)": {"r²SCAN+rVV10": -4.0, "r²SCAN": 2.5, "PBEsol": -1.4, "LDA": -3.7, "HSE06": 6.3, "methods_agree_on_the_sign": "no"}, "tetragonal (P4₂/nmc)": {"methods_agree_on_the_sign": "yes"}, "best-oriented polar": {"r²SCAN+rVV10": 0.0, "r²SCAN": 0.0, "PBEsol": 0.0, "LDA": 0.0, "HSE06": 0.0, "methods_agree_on_the_sign": "too close to tell"}}, "lowest_of_these": {"r²SCAN+rVV10": "antipolar", "r²SCAN": "monoclinic or polar or best-oriented polar (within 2 meV)", "PBEsol": "antipolar or polar or best-oriented polar (within 2 meV)", "LDA": "antipolar", "HSE06": "monoclinic"}, "changes": {"from": "HfO2 with Al on 6.25% of the cation sites and compensating vacancies on 1.56% of the O sites, stress-free", "the monoclinic (P2₁/c) phase's energy over that of the polar phase in the film's named orientation, in meV per formula unit": {"r²SCAN+rVV10": 61.4, "r²SCAN": 58.1, "PBEsol": 69.9, "LDA": 75.9, "HSE06": 53.2, "methods_agree_on_the_sign": "yes"}, "the antipolar orthorhombic (Pbca) phase's energy over that of the polar phase in the film's named orientation, in meV per formula unit": {"r²SCAN+rVV10": -0.5, "r²SCAN": -0.3, "PBEsol": -0.5, "LDA": -0.5, "HSE06": -1.5, "methods_agree_on_the_sign": "too close to tell"}, "the tetragonal (P4₂/nmc) phase's energy over that of the polar phase in the film's named orientation, in meV per formula unit": {"HSE06": -0.3, "methods_agree_on_the_sign": "too close to tell", "note": "In the other case the tetragonal cell has lost many of its eighth bonds."}, "the polar phase's gap, in eV": {"r²SCAN+rVV10": 0.0, "r²SCAN": 0.0, "PBEsol": 0.0, "LDA": 0.01, "HSE06": 0.0, "methods_agree_on_the_sign": "too close to tell"}, "the polar phase's last filled and first empty levels, in eV": {"HSE06": [-0.01, 0.0]}}, "phases": {"polar orthorhombic (Pca2₁)": {"search": "PET-MAD relaxed 17 starts, of which 17 kept this phase, and r²SCAN+rVV10 refined 1.", "r²SCAN+rVV10": {"a_b_c_A": [5.227, 4.998, 5.023], "angles_deg": [90.1, 90.1, 90.0], "volume_per_cation_site_A3": 32.81, "by_element": {"Al": {"coordination": 5.0, "bond_A": 1.901, "bader_charge_e": 2.59}, "Hf": {"coordination": 6.6, "bond_A": 2.122, "bader_charge_e": 2.73}, "O": {"coordination": 3.3, "bond_A": 2.106, "bader_charge_e": -1.38}}, "mean_anion_shifts_from_fluorite_A": {"tetragonal_along_a": 0.354, "polar_along_c": 0.242, "antipolar_along_c": 0.254}, "mean_stress_in_the_plane_GPa": -0.4, "rms_shift_from_the_pure_phase_A": 0.15}, "r²SCAN": {"a_b_c_A": [5.25, 5.009, 5.038], "angles_deg": [90.1, 90.0, 90.0]}, "PBEsol": {"a_b_c_A": [5.222, 4.998, 5.021], "angles_deg": [90.1, 90.1, 90.0]}, "LDA": {"a_b_c_A": [5.167, 4.961, 4.976], "angles_deg": [90.1, 90.1, 90.0]}, "gap_eV": {"r²SCAN+rVV10": 4.26, "r²SCAN": 4.3, "PBEsol": 3.78, "LDA": 3.77, "HSE06": 5.4}, "lowest_sites_found": [{"what": "anion vacancy", "bonded_sites": ["Al", "Hf", "Hf"], "nearest_dopant_A": 2.1}]}, "monoclinic (P2₁/c)": {"search": "PET-MAD relaxed 18 starts, of which 18 kept this phase, and r²SCAN+rVV10 refined 2.", "r²SCAN+rVV10": {"a_b_c_A": [5.025, 5.142, 5.374], "angles_deg": [84.8, 88.4, 90.6], "volume_per_cation_site_A3": 34.56, "by_element": {"Al": {"coordination": 4.8, "bond_A": 1.883, "bader_charge_e": 2.59}, "Hf": {"coordination": 6.1, "bond_A": 2.107, "bader_charge_e": 2.73}, "O": {"coordination": 3.1, "bond_A": 2.092, "bader_charge_e": -1.38}}, "mean_stress_in_the_plane_GPa": 3.0}, "r²SCAN": {"a_b_c_A": [5.035, 5.157, 5.398], "angles_deg": [84.7, 88.4, 90.7]}, "PBEsol": {"a_b_c_A": [5.027, 5.142, 5.374], "angles_deg": [84.8, 88.3, 90.6]}, "LDA": {"a_b_c_A": [4.994, 5.081, 5.283], "angles_deg": [85.4, 88.6, 90.6]}, "gap_eV": {"r²SCAN+rVV10": 4.66, "r²SCAN": 4.72, "PBEsol": 4.17, "LDA": 4.35, "HSE06": 5.83}, "last_filled_and_first_empty_levels'_shifts_from_the_polar_phase_eV": {"HSE06": [-0.16, 0.27]}, "lowest_sites_found": [{"what": "anion vacancy", "bonded_sites": ["Al", "Hf", "Hf"], "nearest_dopant_A": 2.1}]}, "antipolar orthorhombic (Pbca)": {"search": "PET-MAD relaxed 22 starts, of which 22 kept this phase, and r²SCAN+rVV10 refined 2.", "r²SCAN+rVV10": {"a_b_c_A": [5.198, 4.983, 5.022], "angles_deg": [90.3, 90.4, 90.5], "volume_per_cation_site_A3": 32.51, "by_element": {"Al": {"coordination": 5.7, "bond_A": 1.961}, "Hf": {"coordination": 6.7, "bond_A": 2.126, "bader_charge_e": 2.73}, "O": {"coordination": 3.4, "bond_A": 2.113, "bader_charge_e": -1.38}}, "mean_stress_in_the_plane_GPa": 0.6}, "r²SCAN": {"a_b_c_A": [5.212, 4.997, 5.035], "angles_deg": [90.3, 90.5, 90.5]}, "PBEsol": {"a_b_c_A": [5.196, 4.984, 5.02], "angles_deg": [90.3, 90.4, 90.4]}, "LDA": {"a_b_c_A": [5.15, 4.942, 4.977], "angles_deg": [90.3, 90.3, 90.4]}, "gap_eV": {"r²SCAN+rVV10": 4.24, "r²SCAN": 4.31, "PBEsol": 3.78, "LDA": 3.74, "HSE06": 5.36}, "last_filled_and_first_empty_levels'_shifts_from_the_polar_phase_eV": {"HSE06": [0.08, 0.05]}, "lowest_sites_found": [{"what": "anion vacancy", "bonded_sites": ["Al", "Hf", "Hf", "Hf"], "nearest_dopant_A": 2.2}]}, "tetragonal (P4₂/nmc)": {"search": "PET-MAD relaxed 19 starts, of which 19 kept this phase, and r²SCAN+rVV10 refined 3.", "r²SCAN+rVV10": {"a_b_c_A": [5.195, 5.044, 5.05], "angles_deg": [89.3, 90.1, 89.8], "volume_per_cation_site_A3": 33.08, "by_element": {"Al": {"coordination": 4.0, "bond_A": 1.797, "bader_charge_e": 2.58}, "Hf": {"coordination": 6.5, "bond_A": 2.127, "bader_charge_e": 2.73}, "O": {"coordination": 3.1, "bond_A": 2.1, "bader_charge_e": -1.38}}, "mean_stress_in_the_plane_GPa": 1.2, "rms_shift_from_the_pure_phase_A": 0.32, "share_of_Hf_and_Zr_with_eight_bonds_of_those_that_vacancies_allow": 0.46}, "r²SCAN": {"a_b_c_A": [5.216, 5.056, 5.062], "angles_deg": [89.3, 90.1, 89.8]}, "PBEsol": {"a_b_c_A": [5.191, 5.044, 5.049], "angles_deg": [89.3, 90.1, 89.8]}, "LDA": {"a_b_c_A": [5.136, 5.002, 5.006], "angles_deg": [89.3, 90.1, 89.9]}, "gap_eV": {"r²SCAN+rVV10": 4.73, "r²SCAN": 4.76, "PBEsol": 4.18, "LDA": 4.15, "HSE06": 5.89}, "last_filled_and_first_empty_levels'_shifts_from_the_polar_phase_eV": {"HSE06": [-0.07, 0.42]}, "lowest_sites_found": [{"what": "anion vacancy", "bonded_sites": ["Al", "Hf", "Hf", "Hf"], "nearest_dopant_A": 2.1}]}, "non-polar orthorhombic (Pbcn)": {"search": "PET-MAD relaxed 2 starts, of which 0 kept this phase, and r²SCAN+rVV10 refined 1.", "not_found": "In r²SCAN+rVV10 it relaxed to a structure nearer to the monoclinic phase. It ended 0.21 Å rms from the pure monoclinic phase, with 0 atoms over 0.7 Å from its sites, and 40% of the way to the Pbcn phase. That end lies at +24.8 meV per formula unit from the polar phase."}, "best-oriented polar": {"search": "PET-MAD relaxed 22 starts, of which 22 kept this phase, and r²SCAN+rVV10 refined 4.", "r²SCAN+rVV10": {"a_b_c_A": [5.227, 4.998, 5.023], "angles_deg": [90.1, 90.1, 90.0], "volume_per_cation_site_A3": 32.81, "by_element": {"Al": {"coordination": 5.0, "bond_A": 1.901, "bader_charge_e": 2.59}, "Hf": {"coordination": 6.6, "bond_A": 2.122, "bader_charge_e": 2.73}, "O": {"coordination": 3.3, "bond_A": 2.106, "bader_charge_e": -1.38}}, "mean_stress_in_the_plane_GPa": -0.4}, "r²SCAN": {"a_b_c_A": [5.25, 5.009, 5.038], "angles_deg": [90.1, 90.0, 90.0]}, "PBEsol": {"a_b_c_A": [5.222, 4.998, 5.021], "angles_deg": [90.1, 90.1, 90.0]}, "LDA": {"a_b_c_A": [5.167, 4.961, 4.976], "angles_deg": [90.1, 90.1, 90.0]}, "gap_eV": {"r²SCAN+rVV10": 4.26, "r²SCAN": 4.3, "PBEsol": 3.78, "LDA": 3.77, "HSE06": 5.4}, "last_filled_and_first_empty_levels'_shifts_from_the_polar_phase_eV": {"HSE06": [0.0, 0.0]}}}, "r²SCAN+rVV10_structure_of_the_polar_phase": {"cell_A": [[10.454, 0.0, -0.019], [0.009, 9.996, -0.019], [0.009, 0.0, 10.046]], "fractional_positions": {"Al": "0.9981 0.0033 0.0070; 0.2176 0.4958 0.2694", "Hf": "0.0150 0.0068 0.5000; 0.9864 0.2384 0.2455; 0.9840 0.2335 0.7590; 0.0236 0.5077 0.0061; 0.0129 0.5044 0.5018; 0.9958 0.7459 0.2479; 0.9832 0.7451 0.7501; 0.2332 0.0108 0.2436; 0.2393 0.0123 0.7438; 0.2674 0.2548 0.0159; 0.2655 0.2422 0.4982; 0.2318 0.5093 0.7458; 0.2741 0.7265 0.0138; 0.2621 0.7341 0.4885; 0.5100 0.0108 0.9981; 0.5150 0.0083 0.4964; 0.4851 0.2496 0.2516; 0.4813 0.2462 0.7505; 0.5252 0.5110 0.9953; 0.5144 0.5089 0.4952; 0.4893 0.7425 0.2503; 0.4774 0.7420 0.7431; 0.7350 0.0096 0.2452; 0.7301 0.0087 0.7488; 0.7648 0.2424 0.9992; 0.7676 0.2408 0.4995; 0.7408 0.5083 0.2496; 0.7356 0.5115 0.7460; 0.7725 0.7472 0.9985; 0.7658 0.7414 0.4965", "O": "0.1359 0.1498 0.1286; 0.1157 0.1407 0.3775; 0.1362 0.1469 0.6303; 0.1000 0.0876 0.8825; 0.0714 0.4076 0.1845; 0.1829 0.4082 0.4305; 0.0643 0.4074 0.6831; 0.1826 0.4067 0.9214; 0.1550 0.6248 0.1370; 0.1128 0.6350 0.3751; 0.1313 0.6438 0.6252; 0.1210 0.6581 0.8832; 0.0825 0.8982 0.1343; 0.1732 0.8981 0.4070; 0.0730 0.9060 0.6732; 0.3862 0.1144 0.1272; 0.3646 0.1027 0.3746; 0.3831 0.1052 0.6260; 0.3525 0.1181 0.8775; 0.3174 0.3588 0.1879; 0.4361 0.3351 0.4349; 0.3166 0.3431 0.6770; 0.4364 0.3435 0.9333; 0.4078 0.6237 0.1102; 0.3578 0.5977 0.3585; 0.3807 0.6056 0.6168; 0.3686 0.6040 0.8697; 0.3251 0.8479 0.1737; 0.4306 0.8363 0.4280; 0.3124 0.8412 0.6673; 0.3981 0.8610 0.9114; 0.6346 0.1456 0.1230; 0.6166 0.1449 0.3728; 0.6324 0.1455 0.6237; 0.6059 0.1433 0.8745; 0.5722 0.4122 0.1778; 0.6841 0.4099 0.4297; 0.5663 0.4136 0.6801; 0.6902 0.4124 0.9251; 0.6496 0.6435 0.1235; 0.6170 0.6425 0.3725; 0.6307 0.6467 0.6208; 0.6164 0.6519 0.8715; 0.5693 0.9087 0.1718; 0.6799 0.9080 0.4236; 0.5633 0.9099 0.6762; 0.6741 0.9083 0.9273; 0.8896 0.0984 0.1157; 0.8662 0.1035 0.3715; 0.8851 0.1038 0.6237; 0.8506 0.1154 0.8691; 0.8201 0.3379 0.1787; 0.9332 0.3374 0.4275; 0.8197 0.3399 0.6802; 0.9415 0.3361 0.9369; 0.8976 0.6115 0.1259; 0.8675 0.6065 0.3745; 0.8817 0.6069 0.6245; 0.8701 0.6084 0.8758; 0.8250 0.8431 0.1785; 0.9325 0.8418 0.4240; 0.8169 0.8420 0.6751; 0.9338 0.8572 0.9222"}}, "notes_on_the_results": {"doubts": ["The cell that is listed as the monoclinic phase is strongly distorted, and lies 27% of the way to the polar phase.", "The cell that is listed as tetragonal is so only on average. It has distorted with the cell's own period, and only 46% of the Hf and Zr that could have eight bonds keep them. An undistorted tetragonal phase would lie higher."]}, "run_times": ["one phase's search with PET-MAD, and its r²SCAN+rVV10 relaxations in our DFT code, 10 runs (95 atoms): 638 to 3,244 s each on 4 vCPUs (AMD EPYC).", "tighter r²SCAN+rVV10 relaxations of the phases in our DFT code, 6 runs (95 atoms): 80 to 175 s each on 8 vCPUs (AMD EPYC 9755, Intel Xeon).", "one phase's r²SCAN+rVV10 relaxations in our DFT code as a clamped film, with starts and steps from PET-MAD, 6 runs (95 atoms): 159 to 822 s each on 8 vCPUs (AMD EPYC, Intel Xeon).", "r²SCAN+rVV10 single points in our DFT code, with a search for lower electronic states and Bader charges (95 atoms): 4,165 s on 8 vCPUs (Intel Xeon).", "the phases, bands and saddle relaxed again in r²SCAN, in our DFT code, with steps from PET-MAD (95 atoms): 2,549 s on 8 vCPUs (Intel Xeon).", "tighter r²SCAN relaxations of the phases in our DFT code (95 atoms): 744 s on 8 vCPUs (Intel Xeon).", "r²SCAN single points in our DFT code, with a search for lower electronic states (95 atoms): 1,387 s on 8 vCPUs (Intel Xeon).", "the phases, bands and saddle relaxed again in PBEsol, in our DFT code, with steps from PET-MAD (95 atoms): 5,017 s on 8 vCPUs (Intel Xeon).", "tighter PBEsol relaxations of the phases in our DFT code (95 atoms): 245 s on 8 vCPUs (Intel Xeon).", "PBEsol single points in our DFT code, with a search for lower electronic states (95 atoms): 318 s on 8 vCPUs (Intel Xeon).", "the phases, bands and saddle relaxed again in LDA, in our DFT code, with steps from PET-MAD (95 atoms): 2,531 s on 8 vCPUs (AMD EPYC).", "tighter LDA relaxations of the phases in our DFT code (95 atoms): 369 s on 8 vCPUs (Intel Xeon).", "LDA single points in our DFT code, with a search for lower electronic states (95 atoms): 426 s on 8 vCPUs (Intel Xeon).", "HSE06 single points in our DFT code, with a search for lower electronic states (95 atoms): 2,782 s on 16 vCPUs (AMD EPYC).", "r²SCAN+rVV10 single points in our DFT code, with a search for lower electronic states (95 atoms): 353 s on 8 vCPUs (Intel Xeon).", "HSE06 single points in our DFT code, with a search for lower electronic states, 2 runs (95 atoms): 14 to 80 s each on one H100."]}